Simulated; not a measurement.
{"formula": "Hf3Ru4Ga", "space_group": "R-3m", "property": "optical response and colour of a metal", "method": {"name": "r²SCAN", "program": "dft", "known_error": "In our tests on 21 metals, its reflectance near 633 nm missed the measured one by 4 percentage points in the median, but by 19 to 28 in copper, TiN and AuAl₂, and in an earlier test by 38 in VN."}, "notes": ["The spectrum is that of independent particles, without local fields or spin–orbit coupling. The free electrons' damping isn't calculated, but taken as 0.1 eV. The transitions between bands are smeared by 0.1 eV, and their lifetimes, which would smooth peaks and dips, are left out.", "A reflectance is a flat surface's at normal incidence, and the colour is that of its mirror reflection in daylight. They and ε are means over polarisations. The film is free-standing and has that mean ε, and the sunlight is AM1.5G. The sphere is far smaller than the wavelength, and a value for a range is a mean over photon energy. The dip is the lowest clear local minimum from 390 to 750 nm, and its place is only rough.", "The lowest plasmon is taken as the first energy at which ε₁ rises through zero with an ε₂ under 2, or under 5 if that zero is sharp. The strongest peak of energy loss can lie far higher. Over 8 eV ε₁ often grazes zero, so the plasmon can be many eV wide, and another zero could have counted. Its energy hasn't been tested against measurement."], "values": {"unscreened_plasma_energy_of_free_electrons_eV": 3.99, "least_unscreened_plasma_energy_over_polarisations_eV": 3.91, "polarisation_of_plasmon_and_onset": "none, as they are those of the mean ε", "lowest_plasmon_eV": 15.39, "interband_onset_eV": null, "reflectance_percent": {"450 nm": 49, "550 nm": 46, "633 nm": 47, "650 nm": 49}, "permittivity_at_633_nm": {"ε1": 8.0, "ε2": 18}, "dip_in_reflectance": {"wavelength_nm": 580, "reflectance_percent": 44}, "interband_ε2": {"0.5 eV": 27, "0.75 eV": 14, "1 eV": 11, "1.25 eV": 17, "1.5 eV": 21, "2 eV": 17, "3 eV": 21, "5 eV": 14}, "colour_CIELAB": {"L*": 74, "a*": 0, "b*": -3, "C*": 3}, "sunlight_absorbed_by_an_opaque_piece_percent": 50, "daylight_through_a_10_nm_film_percent": 24, "width_of_hyperbolic_range_eV": 0.0, "absorption_of_a_small_sphere_in_water_um2_per_um3": {"400 to 700 nm": 8.7, "700 to 1350 nm": 3.8}, "mean_interband_ε2_from_800_to_2500_nm": 16}, "structure": {"cell": {"a": 4.499, "c": 21.899}, "sites": [["Hf", "3a", 0, 0, 0], ["Hf", "6c", 0, 0, 0.2449], ["Ru", "6c", 0, 0, 0.1237], ["Ru", "6c", 0, 0, 0.3757], ["Ga", "3b", 0, 0, 0.5]], "relaxed_in": "r²SCAN", "starting_structure": "a guess, made by putting other elements into another crystal's structure, and relaxing or resizing it with learned potentials"}, "ground_state": {"method": "r²SCAN", "program": "dft", "energy_above_hull_meV_per_atom": 0, "magnetic_order": "none"}, "notes_on_the_results": {"notes": ["The free electrons' plasma energy is 3.99 eV (3.9 across c and 4.1 along c). The mean ε₁ first rises through zero at 0.85 eV, but with an ε₂ of 14 that is too damped to count as a plasmon. The lowest zero that is sharp, or has little loss, is the plasmon at 15.39 eV.", "Up to 8 eV, the mean ε₂ of the transitions between bands has local peaks of 26 at 1.7 eV and 21 at 3.1 eV. It is already over 1 at 0.3 eV, the lowest energy that is looked at, so no onset is given. A clear window, in which it stays under 1 just above the plasmon, is looked for only where the plasmon lies under 5 eV.", "Between 0.5 and 5 eV, a small sphere of it in water absorbs with its most prominent peak at 0.88 eV, where its cross-section for each volume is 6.3 μm² per μm³ and ε is 0.42 + 11i for the polarisation that absorbs most. By 5 eV that cross-section has risen further, to 38. The sphere's plasmon needs ε₁ near −3.5 and a small ε₂.", "From 4.31 eV to 4.57 eV, ε₁ is negative for one polarisation and positive for another, and that is the widest of several such stretches. But to count as hyperbolic it has to be larger in size than ε₂ in both, and no such range is 0.05 eV wide. Within that stretch it comes nearest at 4.48 eV, where ε is −1.2 + 17i across c and 1.7 + 21i along c."]}, "run_times": {"this_property": ["r²SCAN single point with independent-particle optics (8 atoms, 500 k-points, 152 bands, k·p interpolation between the k-points): 92 s on 4 vCPUs (AMD EPYC)."]}}